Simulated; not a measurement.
{"property": "how strain changes a hop's barrier", "host": "zinc-blende AlAs", "formula": "AlAs", "defect": "an interstitial W", "symbol": "W_i", "method": "Plane-wave PAW DFT, in a supercell of 256 sites with one k-point away from Γ, Gaussian smearing of 0.01 eV and no symmetry, at 0 K and without vibrations, dispersion or spin–orbit coupling. The starts are the lowest form and the highest saddle of the lowest path for long-range travel that a search with elastic bands had found in r²SCAN, without strain and with an older build. r²SCAN relaxed the atoms to 0.005 eV/Å without strain, and to 0.01 at each strain of the series. The saddle, to twice those forces, came from a minimum-mode search that tested its curvature and order once but not its ends, and was mostly followed by relaxations across that mode and our own Newton steps along it. HSE06 and PBEsol each moved the atoms again, without strain. Each method has its own lattice and elastic constants, and its cutoff's middle is 450 eV in r²SCAN, 390 eV in HSE06 and 390 eV in PBEsol. Each relaxed cell was searched for lower electronic states, with an open shell's net spin held. A strained one starts from the unstrained structure and magnetic order, so another form may come lower under strain. Dipoles come from the stress less the perfect supercell's, averaged over the defect's own symmetry.", "known_error": "This kind missed its check against measurements. The main methods missed five measured migration volumes, all small, by 93% of their mean size on average. Only one was in a host with a gap, germanium, where r²SCAN has the right sign but over twice the size. No saddle's anisotropy was checked. A migration volume can depend on the supercell's size, mostly in oxides and Ge. In r²SCAN a larger supercell changed 13 of 77 migration volumes by over 10% and 0.5 Å³, with a median of 19% among those. Ten of them were among the 32 in oxides, and two among the five in Ge.", "definitions": "Strain and stress are positive in tension. The conventional cell's a lies along x and its b in the plane of x and y, and tensors are listed as xx, yy, zz, yz, xz and xy. The elastic dipole is minus the formation energy's slope in the strain, with the atoms' chemical potentials fixed. The relaxation volume is that energy's slope in the pressure, where 1 Å³ is 6.24 meV/GPa. It's the crystal's change of volume at a fixed number of sites. An atom's listed neighbours are only its nearest, and may leave out bonds that are over about a tenth longer. The barrier is the saddle's energy over the lowest form's, which needn't lie beside it, and leaves out the defect's formation. The migration dipole is the saddle's less the mean over the lowest form's orientations, and a positive migration volume means that pressure raises the barrier. Under biaxial strain the crystal is a film on the named plane with a free face, and under uniaxial stress a bar along the named direction with free sides, both by linear elasticity. Slopes are for the printed orientation under each equivalent plane or direction. The series takes at each sign the one that lowers the energy most, as if the defect could turn, and does so for the form and the saddle separately, so it gives the easiest copy of this hop, which needn't be enough for long-range travel. The barrier's slopes hold only while a strain splits the lowest form's orientations by less than kT.", "notes": ["By the search, a change of spin on the way could lower the barrier.", "This charge needn't be the stable one at a given Fermi level.", "In r²SCAN the search for lower electronic states lowered the saddle by 0.30 eV, and the values are for that lower state."], "host_crystal": {"space_group": "F-43m", "a_b_c_Å": {"r²SCAN": [5.679, 5.679, 5.679], "HSE06": [5.683, 5.683, 5.683], "PBEsol": [5.674, 5.674, 5.674]}, "volume_per_atom_Å3": {"r²SCAN": 22.89, "HSE06": 22.94, "PBEsol": 22.84}, "bulk_modulus_GPa": {"r²SCAN": 76, "HSE06": 76, "PBEsol": 72}, "elastic_constants_in_r²SCAN_GPa": {"C11": 116, "C12": 55, "C44": 58}, "band_gap_eV": {"r²SCAN": 1.81, "HSE06": 2.09, "PBEsol": 1.34}, "gap_under_pressure_meV_per_GPa": {"r²SCAN": -19.6, "HSE06": -21.4, "PBEsol": -23.3}}, "lowest_form": {"charge": 0, "net_spin_μB": 0, "structure_in_r²SCAN": {"point_group_within_0.04_Å": "-43m", "in_words": "One W lies between the sites, with 4 Al at 2.56 Å and 6 As at 2.84 Å.", "nearest_atoms_Å": ["W 0.00 0.00 0.00", "Al 1.48 -1.48 1.48", "Al -1.48 1.48 1.48", "Al -1.48 -1.48 -1.48", "Al 1.48 1.48 -1.48", "As -2.84 0.00 0.00", "As 0.00 -2.84 0.00", "As 2.84 0.00 0.00", "As 0.00 2.84 0.00", "As 0.00 0.00 2.84", "As 0.00 0.00 -2.84"]}, "Bader_charges_and_volumes_in_r²SCAN": "W -0.62 e and 22.6 Å³; the perfect host's Al +2.11 e and 7.2 Å³; the perfect host's As -2.11 e and 38.6 Å³", "elastic_dipole_eV": {"r²SCAN": [1.6, 1.6, 1.6, 0.0, 0.0, 0.0], "HSE06": [1.1, 1.1, 1.1, 0.0, 0.0, 0.0], "PBEsol": [0.5, 0.5, 0.5, 0.0, 0.0, 0.0]}, "relaxation_volume_Å3": {"r²SCAN": 3.4, "HSE06": 2.2, "PBEsol": 1.1}}, "saddle": {"charge": 0, "net_spin_μB": 2, "structure_in_r²SCAN": {"point_group_within_0.04_Å": "m", "in_words": "One W lies between the sites, with 1 As at 2.36 Å, 4 Al at 2.57 to 2.73 Å and 2 As at 2.71 Å. The host's other largest moves are Al by 0.61 Å, Al by 0.45 Å and Al by 0.45 Å. The largest moments, in μB, are 1.34 on W.", "nearest_atoms_Å": ["W 0.00 0.00 0.00", "As -0.42 -2.29 0.42", "Al 1.38 -0.60 2.08", "Al -2.08 -0.60 -1.38", "Al -1.40 1.85 1.40", "As 2.56 0.79 0.38", "As -0.38 0.79 -2.56", "Al 1.03 2.31 -1.03"]}, "Bader_charges_and_volumes_in_r²SCAN": "W -0.86 e and 25.8 Å³", "elastic_dipole_eV": {"r²SCAN": [8.9, 10.3, 8.9, -1.8, 4.0, 1.8], "HSE06": [7.6, 10.6, 7.6, -1.8, 4.1, 1.8], "PBEsol": [6.4, 9.5, 6.4, -1.6, 3.3, 1.6]}, "relaxation_volume_Å3": {"r²SCAN": 19.8, "HSE06": 18.2, "PBEsol": 16.5}}, "hop": {"largest_moves_between_its_ends": "W by (-0.9, 1.0, 0.9) Å and Al by (-0.9, 0.9, 0.9) Å", "barrier_eV": {"r²SCAN": 2.64, "HSE06": 2.71, "PBEsol": 2.59}, "migration_dipole_eV": {"r²SCAN": [7.3, 8.7, 7.3, -1.8, 4.0, 1.8], "HSE06": [6.5, 9.5, 6.5, -1.8, 4.1, 1.8], "PBEsol": [5.9, 9.0, 5.9, -1.6, 3.3, 1.6]}, "migration_volume_Å3": {"r²SCAN": 16.5, "HSE06": 16.0, "PBEsol": 15.4}, "slopes_of_the_barrier": {"meV_per_%_of_biaxial_strain": {"(0 0 1), (1 0 0)": {"r²SCAN": -91, "HSE06": -99, "PBEsol": -89}, "(0 1 0)": {"r²SCAN": -64, "HSE06": -40, "PBEsol": -27}}, "meV_per_%_of_strain_under_uniaxial_stress": {"[1 1 0], [0 1 -1]": {"r²SCAN": -63, "HSE06": -67, "PBEsol": -60}, "[1 -1 0], [0 1 1]": {"r²SCAN": -26, "HSE06": -30, "PBEsol": -28}, "[1 0 -1]": {"r²SCAN": 9, "HSE06": 22, "PBEsol": 20}, "[1 0 1]": {"r²SCAN": -71, "HSE06": -61, "PBEsol": -47}}}, "classical_rates_with_an_assumed_prefactor_of_1e13_per_s": {"at_400_°C": {"log10_of_hops_per_s": {"r²SCAN": -6.8, "HSE06": -7.3, "PBEsol": -6.4}, "factor_at_1_GPa_of_pressure": {"r²SCAN": 0.17, "HSE06": 0.18, "PBEsol": 0.19}, "range_of_the_methods_in_decades": 0.9}}}, "agreement_of_the_methods": "Each of the defect's volumes and slopes has 3 methods. Of the 9 that aren't close to zero, they agree on every sign, and their range is a median 17% of the largest size.", "series_in_r²SCAN": {"hydrostatic_pressure": {"volume_change_%": [-1.5, 0.0, 1.5], "pressure_GPa": [1.17, 0.0, -1.1], "lowest_form": {"change_in_formation_energy_meV": [26, 0, -22], "mean_distance_from_W_to_its_4_nearest_Al_Å": [2.553, 2.56, 2.566]}, "saddle": {"change_in_formation_energy_meV": [142, 0, -138], "mean_distance_from_W_to_its_1_nearest_As_Å": [2.356, 2.362, 2.369]}, "barrier_eV": [2.755, 2.639, 2.522]}, "biaxial_strain_on_(0 0 1)_unless_another_is_named": {"strain_%": [-2.0, -1.0, 0.0, 1.0, 2.0], "stress_GPa": [-2.55, -1.23, 0.0, 1.15, 2.24], "volume_change_per_unit_strain": 1.05, "lowest_form": {"change_in_formation_energy_meV": [48, 20, 0, -13, -19], "mean_distance_from_W_to_its_4_nearest_Al_Å": [2.551, 2.555, 2.56, 2.564, 2.568]}, "saddle": {"plane": ["(0 1 0)", "(0 1 0)", null, "(0 0 1)", "(0 0 1)"], "change_in_formation_energy_meV": [102, 60, 0, -141, -301], "mean_distance_from_W_to_its_1_nearest_As_Å": [2.363, 2.363, 2.362, 2.37, 2.378]}, "barrier_eV": [2.693, 2.679, 2.639, 2.511, 2.357]}, "uniaxial_stress_along_[1 1 0]_unless_another_is_named": {"strain_%": [-1.0, 0.0, 1.0], "stress_GPa": [-1.2, 0.0, 1.15], "volume_change_per_unit_strain": 0.52, "lowest_form": {"change_in_formation_energy_meV": [8, 0, -9], "mean_distance_from_W_to_its_4_nearest_Al_Å": [2.558, 2.56, 2.562]}, "saddle": {"direction": ["[1 0 -1]", null, "[1 0 1]"], "change_in_formation_energy_meV": [-10, 0, -85], "mean_distance_from_W_to_its_1_nearest_As_Å": [2.366, 2.362, 2.359]}, "barrier_eV": [2.621, 2.639, 2.562]}}, "run_times": ["r²SCAN relaxation and search for lower states of the perfect supercell, in the DFT code (256 atoms): 180 s on 32 vCPUs (AMD EPYC).", "r²SCAN relaxation and search for lower states, in the DFT code (257 atoms): 671 s on 32 vCPUs (Intel Xeon 6975P-C).", "r²SCAN relaxations and searches for lower states under strain of the perfect supercell, in the DFT code, 6 runs (256 atoms): 357 to 1,077 s each on 32 vCPUs (AMD EPYC, AMD EPYC 9755).", "r²SCAN relaxations and searches for lower states under strain, in the DFT code (257 atoms): 5,235 s on 32 vCPUs (AMD EPYC 9755).", "r²SCAN saddle search and search for lower states, in the DFT code (257 atoms): 10,457 s on 32 vCPUs (Intel Xeon 6975P-C).", "r²SCAN saddle searches and searches for lower states under strain, in the DFT code (257 atoms): 21,302 s on 32 vCPUs (Intel Xeon 6975P-C).", "HSE06 relaxation and search for lower states of the perfect supercell, in the DFT code (256 atoms): 62 s on one H200.", "HSE06 relaxation and search for lower states, in the DFT code (257 atoms): 73 s on one H100.", "HSE06 saddle search and search for lower states, in the DFT code (257 atoms): 234 s on one H100.", "PBEsol relaxation and search for lower states of the perfect supercell, in the DFT code (256 atoms): 256 s on 16 vCPUs (AMD EPYC).", "PBEsol relaxation and search for lower states, in the DFT code (257 atoms): 426 s on 16 vCPUs (AMD EPYC 9755).", "PBEsol saddle search and search for lower states, in the DFT code (257 atoms): 1,664 s on 16 vCPUs (AMD EPYC 9755)."]}